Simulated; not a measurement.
{"formula": "RbGdTeSe", "space_group": "R3m", "property": "electric field gradients and quadrupole couplings", "method": {"name": "r²SCAN+rVV10", "program": "dft", "known_error": "In our tests on 74 crystals, none a known magnet or with a U, 83 quadrupole couplings lay typically 10% from the measured ones, but small ones can be far off, and in four salts with nearly degenerate d orbitals Fe's Mössbauer splittings were mostly 1.6 to 3 times too large."}, "notes": ["The gradients are for atoms at rest. Vzz is the tensor's principal value of largest size. A coupling is the size of eQVzz/h, for the isotope's tabulated quadrupole moment Q (Stone, IAEA, INDC(NDS)-0833, 2021).", "Spin–orbit coupling is left out, which can move the gradients at and beside Gd and Te. In our tests it moved some heavy elements' by next to nothing, and Bi's in Bi₂Se₃ by over half.", "The gradient at Gd is less sure than the known error says: in our tests on three metals, Gd's was 0.4 to 1.6 times the measured one.", "The gradients are those of the magnetic state, whose order, uneven filling of the orbitals or slight distortion can give a site a gradient or an asymmetry that the structure's symmetry forbids. Where it makes a site's atoms differ, the largest is given. An NQR line leaves out the hyperfine field of that order, which would split it.", "The remaining notes are on the crystal's structure and ground state.", "The gap in r²SCAN+rVV10 is typically 20 to 30% too narrow, by our tests.", "With spin–orbit coupling a gap in r²SCAN+rVV10 is usually too narrow, so it needn't be nearer the real one than the gap without.", "r²SCAN+rVV10 can choose the wrong magnetic order, or give one to a crystal that really has none."], "values": {"sites": {"Rb": {"Vzz_1e21_V_per_m2": -4.16, "asymmetry": 0.0, "Vzz_axis": "along c", "isotope": "87Rb", "quadrupole_coupling_size_MHz": 13.4, "highest_NQR_line_MHz": 6.71}, "Gd": {"Vzz_1e21_V_per_m2": 2.52, "asymmetry": 0.02, "isotope": "155Gd", "quadrupole_coupling_size_MHz": 77.3, "highest_NQR_line_MHz": 38.7}, "Te": {"Vzz_1e21_V_per_m2": 1.66, "asymmetry": 0.01}, "Se": {"Vzz_1e21_V_per_m2": -1.03, "asymmetry": 0.04}}}, "structure": {"cell": {"a": 4.375, "c": 24.559}, "sites": [["Rb", "3a", 0, 0, 0], ["Gd", "3a", 0, 0, 0.49], ["Te", "3a", 0, 0, 0.23], ["Se", "3a", 0, 0, 0.7626]], "relaxed_in": "r²SCAN+rVV10", "starting_structure": "a calculated one from the Open Quantum Materials Database"}, "ground_state": {"method": "r²SCAN+rVV10", "program": "dft", "energy_above_hull_meV_per_atom": 13, "magnetic_order": "antiferromagnetic"}, "run_times": {"this_property": ["r²SCAN+rVV10 single point with electric field gradients (8 atoms, 196 k-points, spin-polarised): 42 s on 16 vCPUs (Intel Xeon)."]}}